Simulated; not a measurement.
{"formula": "Na3Mo(PO4)2", "space_group": "P-3m1", "property": "a calculation that gave no result", "of": {"calculation": "magnetocrystalline anisotropy", "settings": {"functional": "r2SCAN", "self-consistent": false}}, "method": {"name": "magnetocrystalline anisotropy, for the crystal as relaxed in r²SCAN+U (U = 2.7 eV on Mo)", "program": "our DFT code"}, "notes": ["The remaining notes are on the crystal's structure and ground state.", "In r²SCAN+U, our DFT code puts Mo₂O₃, of which our lists have no measured sample, 0.2 eV per Mo below a mixture of Mo and MoO₂, with the metal at its fitted energy. VASP, whose U acts on other orbitals, puts it 0.1 eV above. So the energy of a reaction in which trivalent Mo changes its valence is unsure by a few tenths of an eV per Mo, which can bear on the energy above the hull.", "The gap in r²SCAN+U may be too narrow, but a U on Mo or W can also open a gap in a crystal that is really a metal.", "r²SCAN+U can choose the wrong magnetic order, or give one to a crystal that really has none."], "caution": "The crystal's structure or ground state is in some doubt; see the notes after the results.", "structure": {"cell": {"a": 5.357, "c": 6.764}, "sites": [["Na", "1a", 0, 0, 0], ["Na", "2d", "1/3", "2/3", 0.3138], ["Mo", "1b", 0, 0, 0.5], ["P", "2d", "1/3", "2/3", 0.7766], ["O", "2d", "1/3", "2/3", 0.9966], ["O", "6i", 0.1779, 0.8221, 0.6917]], "relaxed_in": "r²SCAN+U (U = 2.7 eV on Mo)", "starting_structure": "a calculated one from the Alexandria database"}, "ground_state": {"method": "r²SCAN+U", "program": "our DFT code", "energy_above_hull_meV_per_atom": 24, "magnetic_order": "antiferromagnetic"}, "notes_on_the_results": {"notes": ["The anisotropy is not settled, since second variation couldn't be solved, and self-consistent runs alone aren't made for an order of so low a symmetry. The finest k-mesh has 32 points, with a smearing of 0.05 eV.", "The remaining notes are on the crystal's structure and ground state.", "A non-collinear magnetic order, of which none was calculated, is likely to be lower."]}, "run_times": {"this_calculation": ["Our DFT code, r²SCAN single point with force-theorem magnetic anisotropy, stopped by an error (28 atoms, 32 k-points, spin-polarised): 67 s on 16 vCPUs (Intel Xeon).", "Our DFT code, r²SCAN single point (28 atoms, 32 k-points, spin-polarised): 16 s on 16 vCPUs (Intel Xeon).", "pymatgen, Ewald sums of magnetic dipoles: 1 s on 4 vCPUs (Intel Xeon).", "Together these used 22 vCPU-minutes."]}}